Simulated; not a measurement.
{"formula": "SiC", "crystal": "4H-SiC", "space_group": "P6_3mc", "property": "how much a point defect lowers the lattice thermal conductivity", "of": {"defect": "Na on C's site", "site": "2b (0.3333, 0.6667, 0.4381)", "charge": 3, "unpaired_electrons": 0, "guest's_distance_from_that_site_in_r²SCAN_Å": 1.26, "masses_amu": {"Na": 23.0, "C": 12.0}, "1e20_per_cm3_as_percent_of_the_atoms": 0.1}, "series": ["Defects on C's site in 4H-SiC, at a charge of +3, as scatterers of heat", "Na on C's site in 4H-SiC, at each charge, as a scatterer of heat", "Na on C's site in different crystals, at a charge of +3, as a scatterer of heat"], "method": {"programs": "VASP 6.6.1 for the forces, phono3py 4.13 for three-phonon scattering and the Boltzmann equation, FourPhonon 1.3 for four-phonon scattering, and our own scripts for the sum over the three lowest branches, isotope scattering (by Tamura's formula), relaxations, force constants and T-matrix", "steps": ["The defect's spin and starting structure were taken from a separate search of ours in VASP, among several structures.", "It was relaxed in r²SCAN in supercells of 72 and 256 sites, and from r²SCAN's structure in HSE06 and in PBEsol in 72, each at that method's own lattice constants, in a uniform background charge. Since one k-point can distort a defect in the small supercell, r²SCAN relaxed it there with 3 symmetric ones, and the force that one alone then leaves was taken out of the other two methods' relaxations. Its distances and stretching constants are given for the large supercell in r²SCAN, and for the small one in the other two.", "In each of those, force constants were calculated for the guest and its first neighbours, and for any far-moved or spin-bearing atoms and their neighbours, by moves of ±0.02 Å, with symmetry used for equivalent atoms. In r²SCAN's small supercell that was done for the nearest 21 atoms, out to about the second neighbours, and every method takes the outer ones' part from there. HSE06 and PBEsol take the change from the small supercell to the large one from r²SCAN. Further out, to about 8 Å, the change in the force constants comes from the defect's strain and the pure crystal's third-order constants.", "Each phonon's rate of scattering is the T-matrix's, which holds to all orders for one defect in an endless crystal (after Mingo and others, 2010). It's averaged over the defect's orientations, multiplied by the concentration, and added to the phonon's other rates. A rate that is given for a frequency is a weighted mean over the phonons within about 12% of it, each scaled to it as the fourth power (or within about 20% and as the square, for the pure crystal's). So near a sharp resonance it can be far from the rate at that very frequency. Mass and bonds interfere, so their separate parts don't add up to the whole. A resonance here is a frequency at which one scattering channel's phase shift rises through an odd multiple of π/2, where that channel scatters as strongly as it can. It may be sharp or very broad, and is counted only if the shift goes on by at least 0.1π before it falls back. The shifts are found with the crystal's spectrum smoothed over about 0.2% of its highest frequency, so a resonance that needs a sharper feature of that spectrum, such as a flat band's edge, isn't counted. In 200 tests on coarser grids of frequencies and wavevectors, 96% gave the same result within 3%. In the others the lowest resonance moved by up to 60%, or was found on only one grid.", "The pure crystal was relaxed in each method, at 0 K and with no thermal expansion. HSE06's was relaxed in r²SCAN with the hybrid's change in the forces and stress added, as found in a supercell of 72 atoms.", "Its harmonic force constants come from moving each atom by ±0.02 Å, in r²SCAN in a supercell of 256 atoms. HSE06's and PBEsol's are those, plus the method's own difference from r²SCAN in 72 atoms. Each supercell has one k-point, away from Γ, and a cutoff of 420 eV. The dipoles' long-range part has VASP's Born charges in PBEsol, and the electronic permittivity in r²SCAN from our DFT code. It's multiplied by 1.02 in HSE06 and 0.92 in PBEsol, as fitted to their distant force constants.", "Its third- and fourth-order constants were fitted to the forces in small, randomly shaken supercells, in r²SCAN and in PBEsol. HSE06 has no fit of its own. It takes r²SCAN's, with the third order multiplied by 1.03, the ratio of the two methods' cubic forces in one shaken supercell.", "The conductivity is the lattice's alone, with three-phonon, four-phonon and natural isotope scattering, and is a mean over directions unless one is named. Relaxation times were summed over a mesh of 3,703 wavevectors, except in the three lowest branches, which our own script summed over 6,000 distinct ones that crowd towards Γ. There the three- and four-phonon rates are interpolated, with the three-phonon ones near Γ calculated on meshes two and four times as fine. For longer waves than were calculated, both are taken to fall as the square of the frequency. What the full solution of the Boltzmann equation adds to the relaxation times' result was taken from a mesh of 1,125 wavevectors, and the tunnelling between branches was added."], "known_error": "This method missed our pass mark against measurements at 300 K. For 11 impurities that give few free carriers, r²SCAN's added thermal resistivity is typically off by a factor of 1.6, either way, where the mark was 1.5. The worst three are off by 2.5 to 3, and the conductivity itself typically by 22%. Of 21 pairs of their samples that differ clearly, 15 are in the right order. A twelfth impurity gave no result. It's much worse for dopants that give free carriers. For five in Si, 3C-SiC and GaN, the measured added resistivity is typically four times r²SCAN's, and can be far more, probably because the carriers' own scattering is left out. So these values aren't those of a crystal with that many free carriers. The change in the force constants is cut off beyond the nearest atoms, in every method alike. Against r²SCAN's own forces for a frozen sound wave, on ten dopants, that put the bonds' part of the scattering off by about 10% in the middle of the acoustic band, and by a typical factor of 1.5 (2.7 at worst) at the lowest frequencies tested, either way. Against published calculations of 12 defects, r²SCAN's added resistivity is within 40% for nine. For three shallow dopants it's about two to four times smaller than theirs, which we haven't explained."}, "results": {"r²SCAN": {"mean_conductivity_at_300_K_without_free_carriers_W_per_m_K": {"pure": 412, "1e17 per cm³": 408, "1e18 per cm³": 383, "1e19 per cm³": 286, "1e20 per cm³": 127, "1e21 per cm³": 39.5}, "defects_per_cm3_that_lower_it_by": {"a tenth": 1.6e+18, "half": 3.1e+19}, "with_1e20_defects_per_cm3": {"fall_at_300_K_percent": 69, "added_thermal_resistivity_at_300_K_m_K_per_kW": 5.4, "conductivity_at_300_K_with_part_of_the_scattering_W_per_m_K": {"the change of mass alone": 381, "the change of the bonds alone": 130}, "other_conductivities_W_per_m_K": {"across c, at 300 K": {"pure": 438, "with_defects": 129}, "along c, at 300 K": {"pure": 360, "with_defects": 124}, "at 200 K": {"pure": 898, "with_defects": 191}, "at 400 K": {"pure": 260, "with_defects": 100}, "at 600 K": {"pure": 150, "with_defects": 73.5}, "with boundaries that limit free paths to 20 nm, at 300 K": {"pure": 32.1, "with_defects": 22.4}, "with boundaries that limit free paths to 100 nm, at 300 K": {"pure": 93.8, "with_defects": 43.4}, "with boundaries that limit free paths to 1000 nm, at 300 K": {"pure": 233, "with_defects": 67.3}}, "below_which_half_of_the_heat_is_carried_by_relaxation_times_at_300_K": {"frequency_THz": {"pure": 5.1}, "free_path_nm": {"pure": 700}}, "mean_scattering_rates_of_phonons_at_300_K_per_ns": {"2 THz": {"by_the_defects": 2.3, "by_their_mass_alone": 0.011, "by_their_bonds_alone": 2.1, "in_the_pure_crystal": 1.9}, "3 THz": {"by_the_defects": 100, "by_their_mass_alone": 0.057, "by_their_bonds_alone": 57, "in_the_pure_crystal": 6.6}, "4 THz": {"by_the_defects": 240, "by_their_mass_alone": 0.19, "by_their_bonds_alone": 250, "in_the_pure_crystal": 6.6}, "6 THz": {"by_the_defects": 56, "by_their_mass_alone": 1.2, "by_their_bonds_alone": 64, "in_the_pure_crystal": 22}, "8 THz": {"by_the_defects": 170, "by_their_mass_alone": 7.1, "by_their_bonds_alone": 150, "in_the_pure_crystal": 30}, "12 THz": {"by_the_defects": 170, "by_their_mass_alone": 6.0, "by_their_bonds_alone": 150, "in_the_pure_crystal": 100}}}, "lowest_resonance": {"frequency_THz": 3.4}, "the_guest's_neighbours": [{"to": "1 Si", "distance_Å": 2.28, "stretching_constant_eV_per_Å2": 8.6}, {"to": "2 C", "distance_Å": 2.31, "stretching_constant_eV_per_Å2": 3.1}, {"to": "2 Si", "distance_Å": 2.4, "stretching_constant_eV_per_Å2": 6.8}, {"to": "2 C", "distance_Å": 2.46, "stretching_constant_eV_per_Å2": 1.3}, {"to": "1 Si", "distance_Å": 3.11, "stretching_constant_eV_per_Å2": 0.8}], "C's_neighbours_in_the_pure_crystal": [{"to": "3 Si", "distance_Å": 1.88, "stretching_constant_eV_per_Å2": 10.3}, {"to": "1 Si", "distance_Å": 1.89, "stretching_constant_eV_per_Å2": 9.6}], "principal_stiffnesses_against_moving_that_atom_alone_eV_per_Å2": {"Na": [4.7, 11.9, 15.2], "C in the pure crystal": [25.0, 25.5, 25.5]}}, "HSE06": {"mean_conductivity_at_300_K_without_free_carriers_W_per_m_K": {"pure": 454, "1e17 per cm³": 449, "1e18 per cm³": 420, "1e19 per cm³": 303, "1e20 per cm³": 125, "1e21 per cm³": 37.0}, "defects_per_cm3_that_lower_it_by": {"a tenth": 1.5e+18, "half": 2.6e+19}, "with_1e20_defects_per_cm3": {"fall_at_300_K_percent": 72, "added_thermal_resistivity_at_300_K_m_K_per_kW": 5.8, "conductivity_at_300_K_with_part_of_the_scattering_W_per_m_K": {"the change of mass alone": 417, "the change of the bonds alone": 128}, "other_conductivities_W_per_m_K": {"across c, at 300 K": {"pure": 482, "with_defects": 127}, "along c, at 300 K": {"pure": 396, "with_defects": 122}, "at 200 K": {"pure": 973, "with_defects": 180}, "at 400 K": {"pure": 287, "with_defects": 101}, "at 600 K": {"pure": 165, "with_defects": 75.9}, "with boundaries that limit free paths to 20 nm, at 300 K": {"pure": 33.0, "with_defects": 23.0}, "with boundaries that limit free paths to 100 nm, at 300 K": {"pure": 98.2, "with_defects": 44.9}, "with boundaries that limit free paths to 1000 nm, at 300 K": {"pure": 251, "with_defects": 68.8}}, "below_which_half_of_the_heat_is_carried_by_relaxation_times_at_300_K": {"frequency_THz": {"pure": 5.1}, "free_path_nm": {"pure": 820}}, "mean_scattering_rates_of_phonons_at_300_K_per_ns": {"2 THz": {"by_the_defects": 4.5, "by_their_mass_alone": 0.011, "by_their_bonds_alone": 3.8, "in_the_pure_crystal": 1.8}, "3 THz": {"by_the_defects": 420, "by_their_mass_alone": 0.058, "by_their_bonds_alone": 360, "in_the_pure_crystal": 6.0}, "4 THz": {"by_the_defects": 190, "by_their_mass_alone": 0.19, "by_their_bonds_alone": 140, "in_the_pure_crystal": 5.9}, "6 THz": {"by_the_defects": 53, "by_their_mass_alone": 1.2, "by_their_bonds_alone": 60, "in_the_pure_crystal": 20}, "8 THz": {"by_the_defects": 170, "by_their_mass_alone": 7.3, "by_their_bonds_alone": 150, "in_the_pure_crystal": 30}, "12 THz": {"by_the_defects": 170, "by_their_mass_alone": 6.1, "by_their_bonds_alone": 150, "in_the_pure_crystal": 91}}}, "lowest_resonance": {"frequency_THz": 2.9}, "the_guest's_neighbours": [{"to": "1 Si", "distance_Å": 2.26, "stretching_constant_eV_per_Å2": 8.9}, {"to": "2 C", "distance_Å": 2.31, "stretching_constant_eV_per_Å2": 3.1}, {"to": "2 Si", "distance_Å": 2.38, "stretching_constant_eV_per_Å2": 7.3}, {"to": "2 C", "distance_Å": 2.45, "stretching_constant_eV_per_Å2": 1.4}, {"to": "1 Si", "distance_Å": 3.07, "stretching_constant_eV_per_Å2": 1.0}], "C's_neighbours_in_the_pure_crystal": [{"to": "3 Si", "distance_Å": 1.88, "stretching_constant_eV_per_Å2": 10.8}, {"to": "1 Si", "distance_Å": 1.89, "stretching_constant_eV_per_Å2": 10.1}], "principal_stiffnesses_against_moving_that_atom_alone_eV_per_Å2": {"Na": [4.5, 11.3, 15.0], "C in the pure crystal": [25.8, 26.3, 26.3]}}, "PBEsol": {"mean_conductivity_at_300_K_without_free_carriers_W_per_m_K": {"pure": 415, "1e17 per cm³": 411, "1e18 per cm³": 385, "1e19 per cm³": 283, "1e20 per cm³": 121, "1e21 per cm³": 36.8}, "defects_per_cm3_that_lower_it_by": {"a tenth": 1.6e+18, "half": 2.9e+19}, "with_1e20_defects_per_cm3": {"fall_at_300_K_percent": 71, "added_thermal_resistivity_at_300_K_m_K_per_kW": 5.8, "conductivity_at_300_K_with_part_of_the_scattering_W_per_m_K": {"the change of mass alone": 383, "the change of the bonds alone": 124}, "other_conductivities_W_per_m_K": {"across c, at 300 K": {"pure": 440, "with_defects": 123}, "along c, at 300 K": {"pure": 363, "with_defects": 118}, "at 200 K": {"pure": 888, "with_defects": 176}, "at 400 K": {"pure": 262, "with_defects": 96.9}, "at 600 K": {"pure": 151, "with_defects": 71.9}, "with boundaries that limit free paths to 20 nm, at 300 K": {"pure": 31.6, "with_defects": 22.1}, "with boundaries that limit free paths to 100 nm, at 300 K": {"pure": 92.0, "with_defects": 42.9}, "with boundaries that limit free paths to 1000 nm, at 300 K": {"pure": 230, "with_defects": 66.5}}, "below_which_half_of_the_heat_is_carried_by_relaxation_times_at_300_K": {"frequency_THz": {"pure": 4.9}, "free_path_nm": {"pure": 850}}, "mean_scattering_rates_of_phonons_at_300_K_per_ns": {"2 THz": {"by_the_defects": 3.9, "by_their_mass_alone": 0.013, "by_their_bonds_alone": 3.3, "in_the_pure_crystal": 2.2}, "3 THz": {"by_the_defects": 380, "by_their_mass_alone": 0.067, "by_their_bonds_alone": 260, "in_the_pure_crystal": 6.0}, "4 THz": {"by_the_defects": 180, "by_their_mass_alone": 0.23, "by_their_bonds_alone": 250, "in_the_pure_crystal": 5.8}, "6 THz": {"by_the_defects": 56, "by_their_mass_alone": 1.5, "by_their_bonds_alone": 56, "in_the_pure_crystal": 23}, "8 THz": {"by_the_defects": 160, "by_their_mass_alone": 9.0, "by_their_bonds_alone": 150, "in_the_pure_crystal": 35}, "12 THz": {"by_the_defects": 160, "by_their_mass_alone": 5.5, "by_their_bonds_alone": 150, "in_the_pure_crystal": 100}}}, "lowest_resonance": {"frequency_THz": 3.0}, "the_guest's_neighbours": [{"to": "1 Si", "distance_Å": 2.28, "stretching_constant_eV_per_Å2": 8.4}, {"to": "2 C", "distance_Å": 2.34, "stretching_constant_eV_per_Å2": 2.6}, {"to": "2 Si", "distance_Å": 2.39, "stretching_constant_eV_per_Å2": 7.0}, {"to": "2 C", "distance_Å": 2.47, "stretching_constant_eV_per_Å2": 1.2}, {"to": "1 Si", "distance_Å": 3.04, "stretching_constant_eV_per_Å2": 1.0}], "C's_neighbours_in_the_pure_crystal": [{"to": "3 Si", "distance_Å": 1.88, "stretching_constant_eV_per_Å2": 10.4}, {"to": "1 Si", "distance_Å": 1.9, "stretching_constant_eV_per_Å2": 9.7}], "principal_stiffnesses_against_moving_that_atom_alone_eV_per_Å2": {"Na": [3.8, 10.3, 13.8], "C in the pure crystal": [23.9, 24.5, 24.5]}}}, "agreement": "At 300 K, 1e20 of these defects per cm³ lower the mean conductivity by 69% in r²SCAN, 72% in HSE06 and 71% in PBEsol. So the methods agree closely on the added resistivity, whose largest value is 1.07 times the smallest. Beside that of the C that it replaces, the guest's mean stiffness is 58% lower in r²SCAN, 61% lower in HSE06 and 62% lower in PBEsol. In every method the change of the bonds alone scatters more than that of mass. The lowest resonance is at 3.4 THz in r²SCAN, 2.9 THz in HSE06 and 3.0 THz in PBEsol.", "structure": {"host": {"cell_in_Å": {"r²SCAN": {"a": 3.076, "c": 10.071}, "HSE06": {"a": 3.069, "c": 10.048}, "PBEsol": {"a": 3.079, "c": 10.08}}, "sites_in_r²SCAN": [["Si", "2a", 0.0, 0.0, 0.0], ["Si", "2b", 0.3333, 0.6667, 0.25], ["C", "2a", 0.0, 0.0, 0.1874], ["C", "2b", 0.3333, 0.6667, 0.4381]], "starting_structure": "a calculated one from the Alexandria database"}, "the_guest's_place_in_r²SCAN_as_fractions_of_the_cell": [0.931, 0.465, 0.372], "nearby_atoms_in_r²SCAN_in_Å_from_the_guest_with_x_along_a_and_y_in_the_plane_of_a_and_b": [["Na", 0.0, 0.0, 0.0], ["Si", 1.03, 0.6, -1.95], ["C", -2.13, 0.57, 0.68], ["C", -0.58, -2.13, 0.68], ["Si", 1.01, -1.57, 1.5], ["Si", -0.85, 1.66, 1.5], ["C", 0.94, -1.23, -1.9], ["C", -0.6, 1.44, -1.9], ["Si", -2.19, 0.56, -1.27], ["Si", -0.62, -2.17, -1.28], ["Si", -2.16, -1.25, 1.33], ["C", -2.14, -1.23, -1.85], ["Si", 2.43, 1.41, 1.32], ["C", -0.62, 3.25, 0.66], ["C", 2.5, -2.15, 0.66]]}, "notes": {"on all the methods": ["These values are for this defect alone, spread at random, with no clusters or precipitates. The higher concentrations may be far more than the crystal can dissolve.", "A charged defect comes with free carriers or with other defects that balance its charge, and their own scattering is left out, as is any heat that carriers conduct. For a shallow dopant, the free carriers can scatter more than the dopant does.", "The charge's pull on the ions is included only within the supercell. In 16 tests in r²SCAN, carrying it on to 11 Å by Coulomb's law typically raised the added resistivity by about 10% (from −4 to +21%), so it's probably a little low here, unless other charges screen that pull. The rates at the lowest frequencies typically rose by half, and at most nearly threefold, while some others fell. In 56 more tests it moved the lowest resonance by over 10% in about a tenth, and at most by a factor of two.", "In r²SCAN the guest has moved 1.3 Å off the site of the C that it replaces, so it isn't a plain substitution, and is more like an interstitial beside a vacancy.", "Spin–orbit coupling is left out.", "In r²SCAN, the added resistivity at 1e20 per cm³ changes by 4% without the finest mesh of wavevectors, by relaxation times, and by 1.5% if the second neighbours' own force constants come from the strain alone.", "In the small supercell, one k-point leaves a force of up to 0.24 eV/Å in r²SCAN on the structure that was relaxed with several. So the defect feels its periodic images strongly there, and the other methods' differences from r²SCAN are less sure.", "The pure crystal's own force constants and scattering rates were calculated once beforehand, in 392 core-hours, which the runs below leave out.", "VASP prints its BRMIX warning once in a charged cell's first, rough run, since that starts from neutral atoms' density. That one is harmless."], "on PBEsol": ["One distortion of the atoms around the defect is nearly unstable, with 4.7% of its stiffness in the pure crystal. Small errors in the force constants then matter much, so these values are rough."]}, "run_times": ["r²SCAN relaxation in VASP, 3 runs (72 to 256 atoms): 557 to 2,796 s each on 32 vCPUs (AMD EPYC, Intel Xeon).", "r²SCAN relaxation in VASP (72 atoms): 270 s on 16 vCPUs (AMD EPYC).", "r²SCAN force constants in VASP, 2 runs (72 atoms): 503 to 2,709 s each on 16 vCPUs (AMD EPYC).", "the change in the force constants, and the supercell's stability, 4 runs: 2 to 3 s each on 4 vCPUs (AMD EPYC, Intel Xeon).", "r²SCAN force constants in VASP, 9 runs (256 atoms): 1,029 to 3,361 s each on 32 vCPUs (AMD EPYC, Intel Xeon).", "the T-matrix, and the Boltzmann equation in phono3py, 3 runs: 400 to 456 s each on 16 vCPUs (AMD EPYC, Intel Xeon).", "the scattering's phase shifts, for any resonances, 3 runs: 81 to 101 s each on 16 vCPUs (AMD EPYC).", "HSE06 relaxation in VASP (72 atoms): 359 s on 16 vCPUs (Intel Xeon).", "HSE06 force constants in VASP, 2 runs (72 atoms): 1,750 to 1,878 s each on 16 vCPUs (AMD EPYC).", "PBEsol relaxation in VASP (72 atoms): 132 s on 16 vCPUs (AMD EPYC).", "PBEsol force constants in VASP (72 atoms): 669 s on 16 vCPUs (Intel Xeon)."]}